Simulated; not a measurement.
{"series": "Responses to fields and strains: Fluorite oxides with 6 Ti on cation sites, in a cell of 32 formula units, stress-free", "what_changes": "the host", "about": "These values are gathered from the members' own records, and the series may have further members that aren't given here. A pair of members is compared in the methods that have both. The methods disagree on it if two put it in opposite orders, each by more than any stated margin, and it's otherwise too close to tell if one is within that margin. Signs are counted likewise. A percentage is null where the mean size is within the margin. Agreement between methods doesn't show that they're right.", "quantities": [{"quantity": "the polar phase's mean static permittivity", "methods_and_checks": ["DFT, for one domain at 0 K, from structures that the learned potential PET-MAD proposed. Each functional has its own relaxations. Against measurements, the static permittivity of stress-free cells in r²SCAN+rVV10 had errors of −31 to +145% (8 values) in HfO2 and its alloys and −11 to +27% (6 values) in ZrO2 and its alloys."], "members": [{"member": "Hf0.5Zr0.5O2", "r²SCAN+rVV10": 30.3, "r²SCAN": 31.4, "PBEsol": 31.3, "LDA": 28.1, "HSE06": 30.2}, {"member": "HfO2", "r²SCAN+rVV10": 27.3, "r²SCAN": 31.3, "PBEsol": 28.9, "LDA": 26.2, "HSE06": 28.8}, {"member": "ZrO2", "r²SCAN+rVV10": 34.8, "r²SCAN": 33.2, "PBEsol": 34.4, "LDA": 30.1, "HSE06": 31.4}], "agreement": {"margin": 0.3, "all methods": {"on_each_member's_sign": {"agree": 3, "disagree": 0}, "on_each_pair's_order": {"agree": 2, "disagree": 0, "too_close_to_tell": 1}}, "r²SCAN against r²SCAN+rVV10": {"on_each_member's_sign": {"agree": 3, "disagree": 0}, "on_each_pair's_order": {"agree": 2, "disagree": 0, "too_close_to_tell": 1}, "mean_difference": 1.17, "mean_absolute_difference_as_percent_of_the_mean_size": 7.3, "mean_absolute_difference_in_changes_between_members_as_percent_of_their_mean_size": 74.7}, "PBEsol against r²SCAN+rVV10": {"on_each_member's_sign": {"agree": 3, "disagree": 0}, "on_each_pair's_order": {"agree": 3, "disagree": 0}, "mean_difference": 0.733, "mean_absolute_difference_as_percent_of_the_mean_size": 3.2, "mean_absolute_difference_in_changes_between_members_as_percent_of_their_mean_size": 26.7}, "LDA against r²SCAN+rVV10": {"on_each_member's_sign": {"agree": 3, "disagree": 0}, "on_each_pair's_order": {"agree": 3, "disagree": 0}, "mean_difference": -2.67, "mean_absolute_difference_as_percent_of_the_mean_size": 8.7, "mean_absolute_difference_in_changes_between_members_as_percent_of_their_mean_size": 48.0}, "HSE06 against r²SCAN+rVV10": {"on_each_member's_sign": {"agree": 3, "disagree": 0}, "on_each_pair's_order": {"agree": 3, "disagree": 0}, "mean_difference": -0.667, "mean_absolute_difference_as_percent_of_the_mean_size": 5.4, "mean_absolute_difference_in_changes_between_members_as_percent_of_their_mean_size": 65.3}}}, {"quantity": "the polar phase's e33, in C/m²", "methods_and_checks": ["DFT, for one domain at 0 K, from structures that the learned potential PET-MAD proposed. Each functional has its own relaxations. Signs are for an axis along the polarisation, as counted from the fluorite structure. This quantity wasn't checked against measurements in HfO2 or ZrO2."], "members": [{"member": "Hf0.5Zr0.5O2", "r²SCAN+rVV10": -2.7, "r²SCAN": -2.5, "PBEsol": -2.25, "LDA": -1.91, "HSE06": -2.58}, {"member": "HfO2", "r²SCAN+rVV10": -2.02, "r²SCAN": -2.94, "PBEsol": -1.86, "LDA": -1.62, "HSE06": -2.87}, {"member": "ZrO2", "r²SCAN+rVV10": -3.53, "r²SCAN": -2.42, "PBEsol": -2.81, "LDA": -2.21, "HSE06": -2.2}], "agreement": {"margin": 0.015, "all methods": {"on_each_member's_sign": {"agree": 3, "disagree": 0}, "on_each_pair's_order": {"agree": 0, "disagree": 3}}, "r²SCAN against r²SCAN+rVV10": {"on_each_member's_sign": {"agree": 3, "disagree": 0}, "on_each_pair's_order": {"agree": 0, "disagree": 3}, "mean_difference": 0.13, "mean_absolute_difference_as_percent_of_the_mean_size": 27.0, "mean_absolute_difference_in_changes_between_members_as_percent_of_their_mean_size": 134.4}, "PBEsol against r²SCAN+rVV10": {"on_each_member's_sign": {"agree": 3, "disagree": 0}, "on_each_pair's_order": {"agree": 3, "disagree": 0}, "mean_difference": 0.443, "mean_absolute_difference_as_percent_of_the_mean_size": 16.1, "mean_absolute_difference_in_changes_between_members_as_percent_of_their_mean_size": 37.1}, "LDA against r²SCAN+rVV10": {"on_each_member's_sign": {"agree": 3, "disagree": 0}, "on_each_pair's_order": {"agree": 3, "disagree": 0}, "mean_difference": 0.837, "mean_absolute_difference_as_percent_of_the_mean_size": 30.4, "mean_absolute_difference_in_changes_between_members_as_percent_of_their_mean_size": 60.9}, "HSE06 against r²SCAN+rVV10": {"on_each_member's_sign": {"agree": 3, "disagree": 0}, "on_each_pair's_order": {"agree": 0, "disagree": 3}, "mean_difference": 0.2, "mean_absolute_difference_as_percent_of_the_mean_size": 27.9, "mean_absolute_difference_in_changes_between_members_as_percent_of_their_mean_size": 144.4}}}, {"quantity": "the polar phase's d33 with its plane clamped, in pm/V", "methods_and_checks": ["DFT, for one domain at 0 K, from structures that the learned potential PET-MAD proposed. Each functional has its own relaxations. Signs are for an axis along the polarisation, as counted from the fluorite structure. This quantity wasn't checked against measurements in HfO2 or ZrO2."], "members": [{"member": "Hf0.5Zr0.5O2", "note": "Its own record lists a doubt. The polar phase's softest strain has a modulus of 61 GPa in r²SCAN+rVV10, 44 GPa in r²SCAN, 60 GPa in PBEsol, 82 GPa in LDA and 24 GPa in HSE06, so the constants d that involve it are uncertain.", "r²SCAN+rVV10": -8.08, "r²SCAN": -7.23, "PBEsol": -6.8, "LDA": -5.17, "HSE06": -7.62}, {"member": "HfO2", "note": "Its own record lists a doubt. The polar phase's softest strain has a modulus of 73 GPa in r²SCAN+rVV10, 44 GPa in r²SCAN, 68 GPa in PBEsol, 88 GPa in LDA and 19 GPa in HSE06, so the constants d that involve it are uncertain.", "r²SCAN+rVV10": -5.53, "r²SCAN": -8.99, "PBEsol": -5.28, "LDA": -4.2, "HSE06": -8.53}, {"member": "ZrO2", "note": "Its own record lists a doubt. The polar phase's softest strain has a modulus of 45 GPa in r²SCAN+rVV10, 39 GPa in r²SCAN, 52 GPa in PBEsol, 73 GPa in LDA and 24 GPa in HSE06, so the constants d that involve it are uncertain.", "r²SCAN+rVV10": -11.59, "r²SCAN": -7.09, "PBEsol": -9.25, "LDA": -6.34, "HSE06": -6.36}], "agreement": {"margin": 0.05, "all methods": {"on_each_member's_sign": {"agree": 3, "disagree": 0}, "on_each_pair's_order": {"agree": 0, "disagree": 3}}, "r²SCAN against r²SCAN+rVV10": {"on_each_member's_sign": {"agree": 3, "disagree": 0}, "on_each_pair's_order": {"agree": 0, "disagree": 3}, "mean_difference": 0.63, "mean_absolute_difference_as_percent_of_the_mean_size": 35.0, "mean_absolute_difference_in_changes_between_members_as_percent_of_their_mean_size": 131.4}, "PBEsol against r²SCAN+rVV10": {"on_each_member's_sign": {"agree": 3, "disagree": 0}, "on_each_pair's_order": {"agree": 3, "disagree": 0}, "mean_difference": 1.29, "mean_absolute_difference_as_percent_of_the_mean_size": 15.4, "mean_absolute_difference_in_changes_between_members_as_percent_of_their_mean_size": 34.5}, "LDA against r²SCAN+rVV10": {"on_each_member's_sign": {"agree": 3, "disagree": 0}, "on_each_pair's_order": {"agree": 3, "disagree": 0}, "mean_difference": 3.16, "mean_absolute_difference_as_percent_of_the_mean_size": 37.7, "mean_absolute_difference_in_changes_between_members_as_percent_of_their_mean_size": 64.7}, "HSE06 against r²SCAN+rVV10": {"on_each_member's_sign": {"agree": 3, "disagree": 0}, "on_each_pair's_order": {"agree": 0, "disagree": 3}, "mean_difference": 0.897, "mean_absolute_difference_as_percent_of_the_mean_size": 34.5, "mean_absolute_difference_in_changes_between_members_as_percent_of_their_mean_size": 135.8}}}, {"quantity": "the tetragonal phase's mean static permittivity", "methods_and_checks": ["DFT, for one domain at 0 K, from structures that the learned potential PET-MAD proposed. Each functional has its own relaxations. Against measurements, the static permittivity of stress-free cells in r²SCAN+rVV10 had errors of −31 to +145% (8 values) in HfO2 and its alloys and −11 to +27% (6 values) in ZrO2 and its alloys."], "members": [{"member": "Hf0.5Zr0.5O2", "note": "In every method the tetragonal cell has distorted with the cell's own period, and only 19 to 58% of the Hf and Zr that could have eight bonds keep them. That can halve its permittivity. In r²SCAN+rVV10 the tetragonal cell would deform if it were wholly free, so its permittivity is only that of a held cell. The other methods weren't tested for that.", "PBEsol": 45.1, "LDA": 40.3, "HSE06": 30.5}, {"member": "HfO2", "note": "In every method the tetragonal cell has distorted with the cell's own period, and only 19 to 50% of the Hf and Zr that could have eight bonds keep them. That can halve its permittivity. In r²SCAN+rVV10 the tetragonal cell would deform if it were wholly free, so its permittivity is only that of a held cell. The other methods weren't tested for that.", "PBEsol": 39.5, "LDA": 42.2, "HSE06": 29.7}, {"member": "ZrO2", "note": "In r²SCAN+rVV10, r²SCAN, PBEsol and HSE06 the tetragonal cell has distorted with the cell's own period, and only 23 to 62% of the Hf and Zr that could have eight bonds keep them. That can halve its permittivity. The other methods are in a less distorted form.", "r²SCAN+rVV10": 41.4, "r²SCAN": 40.4, "PBEsol": 43.0, "LDA": 44.7, "HSE06": 31.7}]}, {"quantity": "the monoclinic phase's mean static permittivity", "methods_and_checks": ["DFT, for one domain at 0 K, from structures that the learned potential PET-MAD proposed. Each functional has its own relaxations. Against measurements, the static permittivity of stress-free cells in r²SCAN+rVV10 had errors of −31 to +145% (8 values) in HfO2 and its alloys and −11 to +27% (6 values) in ZrO2 and its alloys."], "members": [{"member": "Hf0.5Zr0.5O2", "r²SCAN+rVV10": 21.5, "r²SCAN": 21.9, "PBEsol": 22.1, "LDA": 21.1, "HSE06": 21.6}, {"member": "HfO2", "r²SCAN+rVV10": 20.4, "r²SCAN": 20.8, "PBEsol": 21.1, "LDA": 20.2, "HSE06": 20.6}, {"member": "ZrO2", "r²SCAN+rVV10": 22.8, "r²SCAN": 23.4, "PBEsol": 23.3, "LDA": 22.1, "HSE06": 22.1}], "agreement": {"margin": 0.2, "all methods": {"on_each_member's_sign": {"agree": 3, "disagree": 0}, "on_each_pair's_order": {"agree": 3, "disagree": 0}}, "r²SCAN against r²SCAN+rVV10": {"on_each_member's_sign": {"agree": 3, "disagree": 0}, "on_each_pair's_order": {"agree": 3, "disagree": 0}, "mean_difference": 0.467, "mean_absolute_difference_as_percent_of_the_mean_size": 2.2, "mean_absolute_difference_in_changes_between_members_as_percent_of_their_mean_size": 8.3}, "PBEsol against r²SCAN+rVV10": {"on_each_member's_sign": {"agree": 3, "disagree": 0}, "on_each_pair's_order": {"agree": 3, "disagree": 0}, "mean_difference": 0.6, "mean_absolute_difference_as_percent_of_the_mean_size": 2.8, "mean_absolute_difference_in_changes_between_members_as_percent_of_their_mean_size": 8.3}, "LDA against r²SCAN+rVV10": {"on_each_member's_sign": {"agree": 3, "disagree": 0}, "on_each_pair's_order": {"agree": 3, "disagree": 0}, "mean_difference": -0.433, "mean_absolute_difference_as_percent_of_the_mean_size": 2.0, "mean_absolute_difference_in_changes_between_members_as_percent_of_their_mean_size": 20.8}, "HSE06 against r²SCAN+rVV10": {"on_each_member's_sign": {"agree": 3, "disagree": 0}, "on_each_pair's_order": {"agree": 3, "disagree": 0}, "mean_difference": -0.133, "mean_absolute_difference_as_percent_of_the_mean_size": 1.5, "mean_absolute_difference_in_changes_between_members_as_percent_of_their_mean_size": 37.5}}}]}